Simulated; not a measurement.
{"step": "Si–H + NH₃ → Si–NH₂ + H₂", "site": "a dangling bond on Si, backed by three C", "place": "0.8 Å into the 4H-SiC from interface 1, the Si face, (0001), of 4H-SiC under SiO₂", "stack": "SiO₂ on the polar faces of 4H-SiC", "series": ["a molecule that takes the H off one passivated site (at H183, a dangling bond on Si, backed by three C) in a stack of SiO₂ on the polar faces of 4H-SiC, by the molecule", "the step X–H + NH₃ → X–NH₂ + H₂ (X is the site's own atom), at the dangling bonds in a stack of SiO₂ on the polar faces of 4H-SiC"], "model": "The clean cell has 282 atoms and is 11.1 × 11.1 Å in the plane. It repeats 15 Å of 4H-SiC and 11 Å of amorphous SiO₂, with no vacuum. In the plane the 4H-SiC has r²SCAN's lattice constant (a = 3.078 Å). The film is one small, fully bonded network of about 2.2 g/cm³, which stands in for the glass. Interface 1 has 11 Si–O bonds to the film, with one C adatom on three Si. Interface 2 has eight C–Si and three C–O bonds to the film. The cell is one of 48 networks that were annealed by switching bonds under a model of springs, with eight H atoms on chosen sorts of site. The learned potential PET-MAD relaxed the lowest, and r²SCAN chose among eight for a low energy, a clean gap, a small field in the channel and a usual density. The cell was aged until 47 anneals and pushes with PET-MAD proposed nothing that r²SCAN put 0.01 eV lower. r²SCAN then relaxed its atoms and its period. A real interface has many local structures, and this is only one.", "method": "Plane-wave PAW DFT in our DFT code, with waves that fade out about a cutoff of 510 eV and end at 561, the one k-point (¼, ¼, ¼) and 0.01 eV of Gaussian smearing. A model of springs sketched routes for this step, with its possible partners and the sides from which they meet. PET-MAD and another learned potential followed those, and proposed 6 routes. The meta-GGA r²SCAN took a single point at each one's top, and relaxed the ends of each, with all atoms free in a fixed lattice. It ran a climbing-image nudged elastic band of five inner images on 3 of them, and the one with about the lowest top is given, with a preference for the named bonds and for low ends. The screened hybrid HSE06 then relaxed that route's ends and band again. The values in the double range-separated hybrid HISS are single points on HSE06's structures. The values in r²SCAN+rVV10 and the GGA RPBE are single points on r²SCAN's structures. The periodic images of each stage's fitted dipole are removed by this study's own model of layered dielectrics. Every functional's start, top and end were solved with a search for lower electronic states. This is one step at one site of one model, and another mechanism can be lower. The energies have no vibrations, tunnelling or temperature.", "known_errors": "Against 10 measured activation energies of H₂'s reaction with dangling bonds and of the H's loss, with zero-point terms, HSE06 was 0.35 eV off on average (16% of their size). That missed our marks, but beat predicting no change between like cases. The others' mean misses were: HISS 0.36 eV (17%), r²SCAN 0.39 eV (18%). At the Si and Ge of a channel, its barriers counted from H₂ in the gas were on average 0.33 eV too low (21%), and its energies to free an H atom 0.48 eV too high (18%). Some of the measured barriers count from H₂ dissolved in the oxide, which could move that first error by 0.1 eV (6%) either way. Those are all in Si, SiGe, SiC or SiO₂, and no other material's, passivant's or step's energy was checked. In 162 cases drawn at random, a wider search from another seed found a top over 0.1 eV lower in r²SCAN for 11, by up to 1.05 eV (65% of its barrier). In 124 cases, VASP's r²SCAN barrier on the same structures differed by 0.01 eV on average (0.9%).", "notes": ["In HSE06 the step between the relaxed ends differs from its name, as Si207–N284 also breaks and Si220–N284 also forms.", "In HSE06 the path passes a well of at least 0.35 eV, so it is more than one step, and only one of its tops was climbed.", "In r²SCAN the step between the relaxed ends differs from its name, as Si220–N284 also forms.", "In r²SCAN the top still has the start's bonds unstretched. They change between other images, where a top of their own wasn't climbed, and could be higher.", "The two paths differ in whether Si207–N284 changes, so some of the functionals' spread may come from that."], "conventions": "The reaction energy is the end's less the start's. Each is this route's own local minimum, with the reactants or the products side by side, and their lowest form can lie well under it. Atoms keep their numbers in the clean stack, but for added ones and the site's own H, which follow those, and z runs across the layers. Each near atom is given in one periodic image, so a bond may cross the cell's edge. An IAO charge is an atom's charge in our DFT code's intrinsic atomic orbitals.", "bonds_in_HSE06": {"broken": ["Si171–H283", "Si207–N284", "N284–H287"], "formed": ["Si171–N284", "Si220–N284", "H283–H287"]}, "barrier_eV": {"HSE06": 1.83, "HISS": 1.87, "r²SCAN": 1.85, "r²SCAN+rVV10": 1.82, "RPBE": 1.88}, "reverse_barrier_eV": {"HSE06": 1.65, "HISS": 1.63, "r²SCAN": 1.72, "r²SCAN+rVV10": 1.72, "RPBE": 1.83}, "reaction_energy_eV": {"HSE06": 0.18, "HISS": 0.23, "r²SCAN": 0.13, "r²SCAN+rVV10": 0.1, "RPBE": 0.06}, "eV over the neutral passivated site alone and NH₃ in the gas": {"start": {"HSE06": 0.49, "HISS": 0.44, "r²SCAN": 0.26, "r²SCAN+rVV10": -0.02, "RPBE": 1.04}, "top": {"HSE06": 2.32, "HISS": 2.31, "r²SCAN": 2.11, "r²SCAN+rVV10": 1.8, "RPBE": 2.92}, "end": {"HSE06": 0.67, "HISS": 0.67, "r²SCAN": 0.39, "r²SCAN+rVV10": 0.08, "RPBE": 1.09}}, "agreement_of_the_functionals": {"spread_of_the_barrier": "0.06 eV, or 3% of HSE06's barrier", "all_give_the_reaction_energy_one_sign": true}, "paths": {"HSE06": {"distance_along_it_angstrom": [0.0, 1.71, 4.81, 7.12, 8.97, 11.17, 13.19], "uncorrected_energy_eV": [0.0, 0.2, 1.83, 0.79, 1.15, 0.61, 0.19], "lengths_angstrom": {"Si171–H283": [1.46, 1.46, 1.48, 2.93, 3.15, 4.31, 3.94], "Si171–N284": [4.73, 3.7, 2.28, 1.84, 1.72, 1.68, 1.79], "Si207–N284": [2.16, 3.34, 4.25, 4.85, 4.93, 4.97, 5.24], "Si220–N284": [3.82, 3.18, 3.03, 2.97, 3.1, 3.05, 2.13], "H283–H287": [2.76, 2.83, 2.18, 1.94, 0.83, 0.74, 0.74], "N284–H287": [1.01, 1.0, 1.01, 1.02, 1.57, 2.48, 2.91]}}, "r²SCAN": {"distance_along_it_angstrom": [0.0, 1.88, 4.32, 6.74, 8.9, 10.41, 10.46], "uncorrected_energy_eV": [0.0, 0.49, 1.85, 0.82, 0.45, 0.13, 0.13], "lengths_angstrom": {"Si171–H283": [1.46, 1.44, 1.48, 3.0, 3.89, 3.97, 3.94], "Si171–N284": [4.48, 3.47, 2.25, 1.83, 1.74, 1.79, 1.79], "Si220–N284": [3.55, 2.99, 3.02, 3.03, 2.48, 2.13, 2.13], "H283–H287": [2.82, 2.45, 2.17, 1.59, 0.74, 0.74, 0.74], "N284–H287": [1.01, 1.01, 1.01, 1.03, 2.58, 2.88, 2.91]}}}, "hydrogen's_vibrations_in_r²SCAN": {"moving_atoms_with_all_others_held": ["H283", "H287"], "harmonic_modes_per_cm": {"start": [800, 848, 875, 1223, 2335, 3452], "top": [758, 1037, 1190, 1317, 2127, 3435], "end": [210, 295, 335, 469, 506, 4398]}, "note": "The top's unstable mode needs atoms that are held here, so it isn't among these, and the top's zero-point term keeps a mode too many.", "zero_point_energy_to_add_eV": {"barrier": {"H": 0.021, "D": 0.015}, "reverse_barrier": {"H": 0.226, "D": 0.16}, "reaction_energy": {"H": -0.206, "D": -0.146}}}, "rates": {"about": "Estimates as (kT/h) exp(−barrier/kT), with any zero-point term above, and with no entropy or tunnelling. They are for atoms that already lie as at that end, so the supply of a reactant isn't in them. A barrier under 0.15 eV has none, nor has a path with no top between its ends, or an end that is held or that lies over a dip. The isotope ratio is from the harmonic partition functions of the modes above. An error of 0.1 eV is a factor of 18 at 125 °C, and of 6 at 400 °C.", "forward at 125 °C": {"log10_per_second": {"HSE06": -10.5, "HISS": -11.0, "r²SCAN": -10.8, "r²SCAN+rVV10": -10.4, "RPBE": -11.1}, "spread_in_decades": 0.7, "rate_over_that_with_D_for_every_moving_H": 0.9}, "forward at 400 °C": {"log10_per_second": {"HSE06": -0.7, "HISS": -1.0, "r²SCAN": -0.9, "r²SCAN+rVV10": -0.6, "RPBE": -1.1}, "spread_in_decades": 0.5, "rate_over_that_with_D_for_every_moving_H": 1.0}, "reverse at 125 °C": {"log10_per_second": {"HSE06": -10.8, "HISS": -10.6, "r²SCAN": -11.7, "r²SCAN+rVV10": -11.7, "RPBE": -13.1}, "spread_in_decades": 2.5, "rate_over_that_with_D_for_every_moving_H": 0.3}, "reverse at 400 °C": {"log10_per_second": {"HSE06": -0.9, "HISS": -0.7, "r²SCAN": -1.4, "r²SCAN+rVV10": -1.4, "RPBE": -2.2}, "spread_in_decades": 1.5, "rate_over_that_with_D_for_every_moving_H": 0.7}}, "electrons_in_HSE06": {"gap of 4H-SiC, eV": 3.13, "start": {"iao_charges": {"H283": -0.12, "N284": -0.75, "H285": 0.32, "H286": 0.31, "H287": 0.32, "Si171": 0.9}, "localised orbitals over the valence edge of 4H-SiC": [{"eV": -1.73, "spin": "both", "filling": 1.0, "largest_shares": {"N284": 0.19, "O247": 0.15, "O229": 0.1, "O276": 0.05}}]}, "top": {"iao_charges": {"H283": -0.2, "N284": -0.79, "H285": 0.3, "H286": 0.31, "H287": 0.32, "Si171": 0.97}}, "end": {"iao_charges": {"H283": -0.01, "N284": -0.82, "H285": 0.31, "H286": 0.32, "H287": 0.02, "Si171": 1.17}}}, "ends_in_HSE06": {"start": [{"atom": "H283", "bonds_angstrom": {"Si171": 1.46}}, {"atom": "N284", "bonds_angstrom": {"H286": 1.008, "H287": 1.012, "H285": 1.014, "Si207": 2.156}, "bond_angles_degrees": [103.0, 106.2, 106.8, 107.6, 112.8, 119.4]}, {"atom": "H285", "bonds_angstrom": {"N284": 1.014}}, {"atom": "H286", "bonds_angstrom": {"N284": 1.008}}, {"atom": "H287", "bonds_angstrom": {"N284": 1.012}}, {"atom": "Si171", "bonds_angstrom": {"H283": 1.46, "C156": 1.881, "C153": 1.888, "C155": 1.901}, "bond_angles_degrees": [103.4, 107.1, 108.7, 112.4, 112.4, 112.7]}], "end": [{"atom": "H283", "bonds_angstrom": {"H287": 0.744}}, {"atom": "N284", "bonds_angstrom": {"H285": 1.012, "H286": 1.02, "Si171": 1.788, "Si220": 2.126}, "bond_angles_degrees": [98.2, 104.2, 105.9, 107.3, 112.5, 126.0]}, {"atom": "H285", "bonds_angstrom": {"N284": 1.012}}, {"atom": "H286", "bonds_angstrom": {"N284": 1.02}}, {"atom": "H287", "bonds_angstrom": {"H283": 0.744}}, {"atom": "Si171", "bonds_angstrom": {"N284": 1.788, "C156": 1.866, "C153": 1.894, "C155": 1.901}, "bond_angles_degrees": [99.4, 107.4, 109.1, 109.6, 112.6, 118.5]}]}, "near_atoms_in_HSE06_angstrom": {"start": {"H287": [-0.19, -0.16, 1.27], "N284": [-0.08, 0.44, 2.08], "H285": [0.47, -0.08, 2.76], "H286": [0.47, 1.23, 1.77], "O277": [-1.23, 0.79, -0.65], "H283": [1.65, -0.04, -0.78], "Si171": [1.8, -0.11, -2.23], "Si179": [-1.14, 0.64, -2.28], "C153": [0.09, -0.65, -2.82], "O229": [-2.08, 1.88, 1.53], "O247": [-2.01, -0.87, 2.57], "O264": [2.85, -0.43, 0.98], "O225": [1.05, 3.02, -0.6], "H182": [-2.03, -2.75, 0.09], "C181": [-2.0, -2.78, -1.0], "Si207": [-2.12, 0.76, 2.72], "O236": [2.52, 1.93, 1.94], "Si172": [0.99, 2.86, -2.24], "Si211": [2.79, -2.05, 0.96], "C156": [2.26, 1.61, -2.83], "Si220": [3.53, 1.06, 1.0], "O281": [1.89, -2.58, 2.2], "O226": [2.34, -2.68, -0.47], "O241": [3.75, 1.74, -0.47], "C155": [3.16, -1.32, -2.77], "Si168": [2.62, -2.98, -2.09], "O221": [0.52, 2.85, 3.56], "O244": [-2.06, -3.51, 2.48], "O268": [-1.59, 1.37, 4.13], "Si217": [1.92, 3.16, 2.82], "Si174": [3.94, 2.03, -2.09], "Si141": [2.28, 1.62, -4.71]}, "top, those over 0.1 Å from the start": {"H287": [0.0, 0.0, 0.0], "N284": [0.81, 0.59, -0.1], "H285": [1.48, 0.23, 0.55], "H286": [0.55, 1.52, 0.18], "O277": [-1.54, 0.71, -0.71], "H283": [1.56, -1.19, -0.94], "Si171": [1.67, -0.22, -2.05], "Si179": [-1.24, 0.63, -2.31], "O229": [-2.02, 1.74, 1.53], "O247": [-1.7, -0.71, 2.56], "O264": [3.0, -0.5, 0.97], "O225": [0.99, 3.13, -0.57], "Si207": [-2.28, 0.79, 2.81], "Si211": [2.94, -2.13, 0.98], "C156": [2.2, 1.54, -2.72], "O226": [2.65, -2.92, -0.4], "O244": [-1.94, -3.42, 2.38]}, "end, those over 0.1 Å from the start": {"H287": [-0.29, -1.29, 0.93], "N284": [1.69, 0.35, -0.45], "H285": [1.14, -0.34, 0.06], "H286": [1.14, 1.21, -0.38], "H283": [0.1, -1.91, 0.81], "O229": [-1.98, 1.74, 1.56], "O247": [-1.82, -0.72, 2.62], "O264": [3.05, -0.69, 1.27], "Si207": [-2.41, 0.79, 2.79], "O236": [2.27, 1.78, 1.82], "Si211": [2.85, -2.25, 1.04], "Si220": [3.28, 0.91, 0.84], "O281": [1.91, -2.84, 2.22], "O221": [0.41, 2.79, 3.5], "O244": [-2.05, -3.42, 2.39], "O268": [-1.78, 1.43, 4.12], "Si217": [1.82, 3.02, 2.75]}}, "other_routes_in_r²SCAN": ["Its top lies 0.08 eV over the given one's, and in it Si220–N284 also forms.", "Its top lies 0.08 eV over the given one's, and in it Si178–N284 also breaks and Si220–N284 also forms."], "run_times": ["r²SCAN relaxation in our DFT code (282 atoms): 48 s on 16 vCPUs (AMD EPYC).", "r²SCAN single point with a search for lower states in our DFT code, 4 runs (282 to 286 atoms): 100 to 325 s each on 16 vCPUs (AMD EPYC, AMD EPYC 9755, Intel Xeon).", "sketches of the reaction's routes from a model of springs: 5 s on 2 vCPUs (AMD EPYC).", "searches for saddles and their ends with a learned potential, and not DFT (286 atoms): 220 s on one shared H100.", "r²SCAN single point in our DFT code, 6 runs (286 atoms): 33 to 82 s each on 16 vCPUs (AMD EPYC, AMD EPYC 9755, Intel Xeon, Intel Xeon 6975P-C).", "r²SCAN relaxation of a reaction's end in our DFT code, 12 runs (286 atoms): 80 to 240 s each on 16 vCPUs (AMD EPYC, Intel Xeon, Intel Xeon 6975P-C).", "search of the reaction's routes with the learned potential PET-MAD (286 atoms): 1,240 s on 16 vCPUs (Intel Xeon).", "r²SCAN elastic band in our DFT code, 3 runs (286 atoms): 1,004 to 2,440 s each on 16 vCPUs (AMD EPYC, Intel Xeon).", "HSE06 relaxation in our DFT code (282 atoms): 221 s on 16 vCPUs (AMD EPYC).", "HSE06 single point with a search for lower states in our DFT code (282 atoms): 29 s on one H200.", "HSE06 relaxation of a reaction's end in our DFT code, 2 runs (286 atoms): 320 to 2,214 s each on 16 vCPUs (AMD EPYC, Intel Xeon).", "HSE06 elastic band in our DFT code (286 atoms): 167 s on one H100.", "HSE06 single point with a search for lower states in our DFT code, 3 runs (286 atoms): 31 s each on one H100.", "HISS single point with a search for lower states in our DFT code, 3 runs (286 atoms): 46 s each on one H100.", "HISS single point with a search for lower states in our DFT code (282 atoms): 53 s on one H200.", "RPBE single point with a search for lower states in our DFT code, 4 runs (282 to 286 atoms): 92 to 161 s each on 16 vCPUs (AMD EPYC, AMD EPYC 9755, Intel Xeon).", "r²SCAN+rVV10 single point with a search for lower states in our DFT code, 4 runs (282 to 286 atoms): 80 to 408 s each on 16 vCPUs (AMD EPYC, Intel Xeon).", "r²SCAN displacements of hydrogen in our DFT code, 3 runs (286 atoms): 325 to 922 s each on 16 vCPUs (Intel Xeon)."]}